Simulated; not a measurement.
{"formula": "TiPt9Ga2", "space_group": "P4/mmm", "property": "electric field gradients and quadrupole couplings", "method": {"name": "r²SCAN", "program": "dft", "known_error": "These runs use's own PAW data, which differ from the ground state's."}, "notes": ["The gradients are for atoms at rest. Vzz is the tensor's principal value of largest size. A coupling is the size of eQVzz/h, for the isotope's tabulated quadrupole moment Q (Stone, IAEA, INDC(NDS)-0833, 2021). A site's number counts its element's sites in the structure's order.", "Spin–orbit coupling is left out, which can move the gradients at and beside Pt. In our tests it moved some heavy elements' by next to nothing, and Bi's in Bi₂Se₃ by over half."], "caution": "Some of these results are doubtful; see the notes after them.", "structure": {"cell": {"a": 3.914, "c": 11.726}, "sites": [["Ti", "1a", 0, 0, 0], ["Pt", "1c", 0.5, 0.5, 0], ["Pt", "2e", 0, 0.5, 0.5], ["Pt", "2h", 0.5, 0.5, 0.3321], ["Pt", "4i", 0, 0.5, 0.1636], ["Ga", "2g", 0, 0, 0.3373]], "relaxed_in": "r²SCAN", "starting_structure": "a calculated one from the Alexandria database"}, "values": {"sites": {"Ti": {"Vzz_1e21_V_per_m2": 0.31, "asymmetry": 0.0, "isotope": "49Ti", "quadrupole_coupling_size_MHz": 1.87, "highest_NQR_line_MHz": 0.4}, "Pt1": {"Vzz_1e21_V_per_m2": -6.98, "asymmetry": 0.0, "Vzz_axis": "along c"}, "Pt2": {"Vzz_1e21_V_per_m2": -15.1, "asymmetry": 0.07, "Vzz_axis": "at right angles to c"}, "Pt3": {"Vzz_1e21_V_per_m2": -13.1, "asymmetry": 0.0, "Vzz_axis": "along c"}, "Pt4": {"Vzz_1e21_V_per_m2": -11.1, "asymmetry": 0.07, "Vzz_axis": "at right angles to c"}, "Ga": {"Vzz_1e21_V_per_m2": 0.45, "asymmetry": 0.0, "isotope": "69Ga", "quadrupole_coupling_size_MHz": 1.87, "highest_NQR_line_MHz": 0.935}}}, "ground_state": {"method": "r²SCAN", "program": "dft", "energy_above_hull_meV_per_atom": 1, "magnetic_order": "none"}, "notes_on_the_results": {"notes": ["By Löwdin's projections in the DFT code, Pt2's d orbitals hold 8.97 electrons, and dxy + dx²−y² − (dxz + dyz)/2 − dz² is +0.04, with z along the axis of Vzz; Pt3's d orbitals hold 8.97 electrons, and dxy + dx²−y² − (dxz + dyz)/2 − dz² is +0.05, with z along the axis of Vzz; Pt4's d orbitals hold 8.95 electrons, and dxy + dx²−y² − (dxz + dyz)/2 − dz² is +0.04, with z along the axis of Vzz. These counts move charge from anions to cations, so they compare only between sites with like neighbours, and to about 0.03 electron. A positive imbalance makes Vzz more positive, but uneven p orbitals, which aren't counted, often outweigh it.", "The gradient at Pt1, Pt2, Pt3 and Pt4 is what is left of large parts that cancel.", "At Ti and Ga, a coarser mesh of k-points may change the gradient by up to a quarter, or by 0.04 × 10²¹ V/m² where it is small.", "We haven't compared a gradient at Pt1, Pt2, Pt3 and Pt4 with measurement, so the known error doesn't cover it."]}, "run_times": {"this_property": ["r²SCAN single point with electric field gradients (12 atoms, 1,024 k-points): 1.9 min on 4 vCPUs (Intel Xeon).", "r²SCAN single point with electric field gradients on a coarser k-mesh as a check (12 atoms, 486 k-points): 20 s on 4 vCPUs (Intel Xeon).", "r²SCAN single point (12 atoms, 486 k-points): 33 s on 4 vCPUs (AMD EPYC).", "Together these used 11 vCPU-minutes."]}}